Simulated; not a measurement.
{"formula": "La7Ga3", "space_group": "P6_3mc", "property": "relaxed structure and formation energy", "method": {"name": "r²SCAN", "program": "dft", "known_error": "On alloys and other crystals with few anions or none in our tests, it missed measured formation enthalpies by 0.05 eV per atom and volumes by 1.5% on average. Its competing phases and elements may have used any of our builds. Put on one zero, their energies agreed within 0.13 meV per atom in nine of ten, but about one magnetic run in fifty ended in another state."}, "notes": ["A learned potential took the relaxation's first steps, and DFT finished it. No distortion of lower symmetry was looked for, except any that an order of spins or orbitals brings, so the crystal may be unstable against one.", "The hull is built from a list of measured and predicted phases of these elements, in the same method. Most of those were relaxed by a learned potential and then loosely by DFT, which in a few left the potential's cell as it was.", "The states at the Fermi level are averaged over about 0.1 eV.", "A label such as La1 counts that element's sites, in the structure's order.", "The formation energy is relative to double hcp La and α-Ga.", "Our list of phases has no other structure of this formula, so none was compared."], "caution": "Some of these results are doubtful; see the notes after them.", "structure": {"cell": {"a": 10.763, "c": 6.546}, "sites": [["La", "2b", "1/3", "2/3", 0], ["La", "6c", 0.1258, 0.8742, 0.209], ["La", "6c", 0.4611, 0.5389, 0.4554], ["Ga", "6c", 0.189, 0.811, 0.7503]], "relaxed_in": "r²SCAN", "before_relaxation": {"source": "a calculated one from the Alexandria database", "space_group": "P6_3mc", "cell": {"a": 10.728, "c": 6.383}, "sites": [["La", "2b", "1/3", "2/3", 0], ["La", "6c", 0.1241, 0.8759, 0.2364], ["La", "6c", 0.465, 0.535, 0.4531], ["Ga", "6c", 0.1905, 0.8095, 0.7563]]}}, "values": {"formation_energy_eV_per_atom": -0.42, "energy_above_hull_meV_per_atom": 31, "cohesive_energy_eV_per_atom": 4.02, "band_gap_eV": 0.0, "states_at_fermi_level_per_eV_per_atom": 0.83, "unenhanced_sommerfeld_coefficient_mJ_per_K2_per_mol_of_atoms": 1.95, "density_g_per_cm3": 5.98, "volume_Å3_per_atom": 32.83, "magnetic_order": "antiferromagnetic", "kind_of_order_is_decided_in_this_method": true, "net_moment_μB_per_formula_unit": 0.0, "dimensions_of_bonding": 3, "is_polar": true, "nearest_neighbours_Å": {"La–Ga": 3.12}, "neighbours": {"La1": "3 Ga at 3.15 Å and 6 La (3 at 3.82 and 3 at 3.84 Å)", "La2": "4 Ga (2 at 3.12, 1 at 3.23 and 1 at 3.73 Å) and 11 La at 3.75 to 4.19 Å", "La3": "4 Ga (2 at 3.20 and 2 at 3.66 Å) and 11 La at 3.58 to 4.29 Å", "Ga": "9 La (6 at 3.12 to 3.23 and 3 at 3.66 to 3.73 Å)"}, "lowest_mixture_of_other_formulas": [{"formula": "La3Ga", "space_group": "P2_1/c", "share_of_atoms": 0.6, "formation_energy_eV_per_atom": -0.38, "structure_is_from": "our own calculations"}, {"formula": "La5Ga3", "space_group": "P4/ncc", "share_of_atoms": 0.4, "formation_energy_eV_per_atom": -0.557, "structure_is_from": "the Materials Project"}], "energy_above_that_mixture_meV_per_atom": 31}, "notes_on_the_results": {"notes": ["Only some starts reach its moments, and DFT often gives such a metal moments that the real one lacks, so this one's may not be real."]}, "run_times": {"relaxation_and_ground_state": ["The learned potential PET-MAD, first guess at the structure, which DFT may not use (20 atoms): 11 s on 4 vCPUs (AMD EPYC).", "r²SCAN single point, 2 runs (20 atoms): 31 s (96 k-points, light settings) and 3.0 min (36 k-points, spin-polarised) on 4 vCPUs.", "r²SCAN single point, 33 runs: from 15 s (20 atoms, 200 k-points) to 10 min (20 atoms, 96 k-points, spin-polarised, light settings) on 16 vCPUs, summing to 2.0 h.", "r²SCAN relaxation, 3 runs (20 atoms, 96 k-points): from 50 s (6 steps) to 4.8 min (spin-polarised, 7 steps) on 16 vCPUs, summing to 7.2 min.", "r²SCAN single point with band energies (20 atoms, 200 k-points, bands at 54 k-points, spin-polarised): 3.5 min on 16 vCPUs (Intel Xeon).", "Together these used 36 vCPU-hours."]}}